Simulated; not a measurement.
{"material": "amorphous Hf₅₃Lu₄₇ oxide", "family": "amorphous high-κ oxides", "design": {"base": "Hf", "second": "Lu", "second_percent": 47, "third": null, "third_percent": 0, "fourth": null, "fourth_percent": 0, "nitrogen": 0}, "nominal_atomic_percent": {"Hf": 19.17, "Lu": 17.0, "O": 63.83}, "method": "One cell of this glass, which learned potentials quenched from the melt and DFT then relaxed. One cell's values scatter about the glass's. Springs kept the hot anions from pairing. So fast a quench leaves more disorder than a real glass has, and the composition may really crystallise or unmix. VASP then calculated the cells in r²SCAN+rVV10 at one k-point, without spin. A cell counts as relaxed if no force is over 0.15 eV/Å. A learned potential proposes how the ions follow a strain or a field, and directions in which it slides are pinned. That can leave one cell's modulus a fifth too high. The moduli are Voigt's averages, an upper bound. Neighbours are counted within 1.32 times the cation's usual distance to its three nearest anions, and their means are over the cations. The mean bond length averages each kind of bond's median. The formation energy is from the elements' crystals and molecules, whose runs had their own cutoff and k-meshes, with no correction. The electrons' responses are plain r²SCAN's. The spectrum is of independent electrons on a finer mesh, with the empty bands raised by HSE06's shift. Tauc's line is fitted where α is 30,000 to 200,000 per cm, and no gap is given where it ends well below the cells' lowest transitions. The index is at 633 nm, from ε∞ in a finite field, with that spectrum's dispersion.", "check_against_measurements": {"summary": "Against measurements on dense films and bulk glasses of oxides and oxynitrides, this method's mean error, and its root-mean-square error in a change, were: density 1% low and 5% (45 cases); Young's modulus 18% low and 21% (29 cases); index 1% high and 3% (34 cases); dielectric constant κ 3% low and 37% (76 cases); Tauc gap 13% low and 23% (31 cases, and 1 with no value). Over amorphous materials of all sorts, they were 1% high and 2% for 50 bond lengths, and 1% high and 13% for 53 coordination numbers. No formation energy or thermal conductivity was compared.", "properties": {"density": {"bar": "met", "least_change_taken_as_resolved": "12%"}, "Young's modulus": {"bar": "missed, with an error in a change of 21% (23% among films), against a bar of 11% and 64% for predicting no change", "least_change_taken_as_resolved": "26%"}, "refractive index": {"bar": "missed, with an error in a change of 4.1% among films, against a bar of 3.5% and 19% for predicting no change", "least_change_taken_as_resolved": "7%"}, "dielectric constant κ": {"bar": "missed, with an error in a change of 37% (45% among films), against a bar of 15% and 90% for predicting no change", "least_change_taken_as_resolved": "57%"}, "Tauc gap": {"bar": "missed, with an error in a change of 23%, against a bar of 9% and 39% for predicting no change", "least_change_taken_as_resolved": "26%"}, "mean bond length": {"bar": "missed, with an error in a change of 2.7% among films, against a bar of 2% and 22% for predicting no change", "least_change_taken_as_resolved": "4%"}, "mean coordination number": {"bar": "missed, with an error in a change of 13% (15% among films), against a bar of 10% and 69% for predicting no change", "least_change_taken_as_resolved": "17%"}}}, "atoms_in_the_cell": {"Hf": 19, "Lu": 16, "O": 62}, "density_g_per_cm3": 9.209, "youngs_modulus_gpa": 111.161, "mean_coordination": 6.114, "mean_bond_length_angstrom": 2.164, "formation_energy_ev_per_atom": -3.767, "bulk_modulus_gpa": 111.192, "shear_modulus_gpa": 41.684, "failures": [], "structure_from_the_learned_potential": {"cubic_cell_side_angstrom": 10.934, "positions_angstrom": {"Hf": [[2.297, 4.031, 7.883], [3.374, 4.415, 4.888], [6.75, 4.803, 6.026], [1.116, 7.606, 7.914], [6.338, 6.715, 0.773], [6.57, 9.752, 6.636], [9.223, 1.864, 2.248], [7.896, 2.021, 5.826], [3.416, 1.587, 2.711], [9.931, 0.004, 7.462], [5.723, 9.419, 9.733], [8.674, 4.428, 0.243], [1.192, 7.45, 4.717], [0.697, 5.485, 10.385], [0.672, 1.672, 4.662], [9.816, 8.894, 10.568], [2.455, 9.791, 10.44], [9.277, 7.152, 2.312], [2.247, 10.427, 7.38]], "Lu": [[6.18, 3.681, 9.048], [9.934, 3.27, 8.313], [6.518, 10.06, 2.238], [6.482, 7.155, 3.96], [7.849, 0.884, 9.827], [9.213, 10.098, 4.263], [9.96, 5.021, 5.483], [4.731, 1.73, 6.029], [4.399, 6.765, 8.232], [3.964, 1.798, 10.421], [0.628, 4.516, 2.58], [0.45, 1.511, 10.757], [3.811, 9.689, 4.512], [3.262, 6.847, 1.975], [1.11, 9.843, 2.37], [5.982, 3.813, 2.656]], "O": [[9.655, 1.02, 5.474], [2.27, 5.758, 3.846], [5.125, 7.455, 10.243], [10.293, 8.751, 1.642], [2.069, 5.982, 8.862], [0.408, 9.478, 7.887], [7.823, 3.197, 1.676], [9.842, 5.031, 9.572], [8.314, 3.038, 9.779], [8.025, 8.564, 3.277], [1.113, 3.575, 9.579], [6.869, 5.089, 10.622], [6.179, 2.93, 6.936], [3.21, 5.465, 6.637], [2.566, 8.346, 3.47], [6.365, 10.732, 8.396], [10.614, 1.311, 8.84], [0.473, 3.89, 6.795], [3.935, 3.509, 9.017], [4.329, 10.45, 10.644], [1.91, 5.435, 1.052], [5.506, 8.088, 2.163], [8.544, 9.654, 6.314], [5.948, 1.85, 10.03], [2.23, 8.48, 6.217], [7.006, 10.046, 0.172], [2.322, 0.881, 1.053], [0.521, 10.218, 10.866], [7.582, 5.956, 2.351], [2.797, 8.703, 8.757], [2.462, 0.556, 9.068], [1.997, 3.006, 3.59], [10.743, 0.632, 3.122], [3.981, 10.716, 6.427], [2.226, 0.335, 3.985], [5.674, 8.791, 5.047], [0.075, 8.968, 4.171], [7.966, 0.507, 3.086], [9.014, 9.982, 9.129], [2.39, 8.519, 0.966], [0.108, 7.494, 9.75], [10.584, 6.24, 3.707], [7.218, 3.378, 4.491], [8.584, 3.919, 6.7], [8.304, 7.6, 0.392], [5.974, 5.488, 7.738], [0.214, 6.688, 6.392], [2.954, 2.912, 6.276], [6.517, 0.58, 5.567], [10.185, 5.691, 1.123], [7.967, 6.181, 5.284], [0.944, 0.642, 6.437], [5.245, 5.334, 4.654], [4.528, 2.785, 4.134], [4.514, 2.631, 1.432], [10.597, 3.122, 1.142], [4.707, 0.031, 3.021], [8.406, 1.398, 7.691], [4.983, 5.55, 1.782], [9.352, 0.879, 0.558], [10.297, 3.259, 4.013], [5.64, 8.388, 7.839]]}}, "structure_relaxed_by_dft": {"cubic_cell_side_angstrom": 10.9, "positions_angstrom": {"Hf": [[2.276, 3.975, 7.823], [3.357, 4.38, 4.839], [6.715, 4.806, 6.021], [1.079, 7.572, 7.894], [6.327, 6.705, 0.743], [6.556, 9.724, 6.607], [9.244, 1.891, 2.268], [7.86, 2.013, 5.781], [3.4, 1.582, 2.736], [9.898, 0.001, 7.409], [5.732, 9.392, 9.687], [8.665, 4.44, 0.247], [1.188, 7.423, 4.712], [0.702, 5.476, 10.339], [0.697, 1.743, 4.741], [9.777, 8.893, 10.55], [2.456, 9.748, 10.447], [9.24, 7.145, 2.296], [2.225, 10.383, 7.407]], "Lu": [[6.192, 3.656, 9.017], [9.891, 3.257, 8.271], [6.48, 10.044, 2.233], [6.431, 7.112, 3.925], [7.877, 0.875, 9.798], [9.198, 10.081, 4.215], [9.888, 5.002, 5.42], [4.691, 1.707, 6.055], [4.348, 6.757, 8.201], [3.969, 1.763, 10.402], [0.643, 4.532, 2.551], [0.469, 1.505, 10.718], [3.771, 9.654, 4.551], [3.276, 6.833, 1.985], [1.113, 9.85, 2.386], [5.995, 3.801, 2.635]], "O": [[9.639, 1.047, 5.453], [2.272, 5.758, 3.819], [5.084, 7.437, 10.21], [10.218, 8.789, 1.685], [2.054, 5.941, 8.794], [0.388, 9.436, 7.834], [7.834, 3.203, 1.666], [9.813, 5.033, 9.524], [8.286, 3.042, 9.751], [7.973, 8.552, 3.254], [1.092, 3.556, 9.508], [6.835, 5.071, 10.589], [6.155, 2.93, 6.895], [3.202, 5.393, 6.596], [2.544, 8.34, 3.46], [6.338, 10.719, 8.355], [10.529, 1.28, 8.833], [0.455, 3.759, 6.657], [3.919, 3.401, 8.897], [4.345, 10.405, 10.635], [1.939, 5.417, 1.018], [5.462, 8.069, 2.135], [8.524, 9.642, 6.268], [5.962, 1.829, 10.049], [2.244, 8.416, 6.22], [7.045, 9.968, 0.161], [2.312, 0.799, 1.101], [0.516, 10.169, 10.822], [7.567, 5.927, 2.332], [2.763, 8.672, 8.749], [2.425, 0.557, 9.089], [2.003, 3.03, 3.567], [10.751, 0.679, 3.146], [3.982, 10.644, 6.491], [2.243, 0.389, 4.076], [5.656, 8.758, 5.029], [0.102, 8.972, 4.216], [7.936, 0.557, 3.071], [8.982, 9.919, 9.068], [2.336, 8.453, 0.968], [0.099, 7.475, 9.733], [10.557, 6.253, 3.675], [7.229, 3.408, 4.466], [8.527, 3.923, 6.686], [8.288, 7.543, 0.385], [5.941, 5.474, 7.739], [0.213, 6.618, 6.372], [2.871, 2.848, 6.191], [6.48, 0.577, 5.531], [10.174, 5.707, 1.107], [7.926, 6.184, 5.258], [0.929, 0.646, 6.469], [5.22, 5.317, 4.642], [4.538, 2.761, 4.131], [4.485, 2.624, 1.437], [10.563, 3.155, 1.097], [4.671, 0.026, 3.038], [8.365, 1.407, 7.649], [4.996, 5.54, 1.787], [9.366, 0.864, 0.581], [10.249, 3.27, 3.952], [5.654, 8.351, 7.815]]}}, "run_times": ["melt and quench on the learned potential PET-MAD-S 1.6 (with VASP's single points, to correct its pressure), 6 runs (97 to 102 atoms): 7,637 to 9,762 s each on 4 vCPUs (AMD EPYC).", "r²SCAN+rVV10 relaxation in VASP, 6 runs (97 to 102 atoms): 2,198 to 4,480 s each on 16 vCPUs (AMD EPYC).", "r²SCAN response to a field in VASP, 4 runs (97 to 102 atoms): 3,892 to 5,695 s each on 16 vCPUs (AMD EPYC).", "r²SCAN+rVV10 force constants in VASP, 4 runs (97 to 102 atoms): 973 to 1,877 s each on 16 vCPUs (AMD EPYC, Intel Xeon).", "r²SCAN+rVV10 elastic constants in VASP, 6 runs (97 to 102 atoms): 1,584 to 3,346 s each on 16 vCPUs (AMD EPYC, Intel Xeon).", "HSE06 levels in VASP, 4 runs (97 to 102 atoms): 506 to 715 s each on 16 vCPUs (AMD EPYC).", "r²SCAN optical spectrum in VASP, 4 runs (97 to 102 atoms): 865 to 2,036 s each on 16 vCPUs (AMD EPYC, Intel Xeon)."]}